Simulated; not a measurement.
{"formula": "HgS", "space_group": "F-43m", "property": "dilute substitutional solute", "of": {"solute": "Cr"}, "method": {"name": "r²SCAN+rVV10 supercell, relaxed in a fixed cell and corrected for its strain", "program": "dft", "known_error": "In pure non-magnetic metals, plain r²SCAN missed 22 measured heats of solution by 0.13 eV on average and up to 0.5, 32 changes of volume by 0.6 Å³ and up to 3.8, with transition metals' the worst, and 18 bindings with a vacancy by 0.07 eV and up to 0.2, and all three heats at saturation were 0.3 to 0.7 eV too high; no compound was checked."}, "notes": ["One atom of Cr took the place of one of Hg or S in a supercell of 54 atoms that repeats every 12.5 Å, and the atoms were relaxed in the fixed cell. Each of two unlike sites was calculated.", "The values leave out spin–orbit coupling.", "The remaining notes are on the crystal's structure and ground state.", "A real form can lie above another if it is made at high pressure or temperature. DFT can also misrank two forms, as r²SCAN puts rutile above anatase, and hcp Co above bcc."], "caution": "Some of these results are doubtful; see the notes after them.", "values": {"replaces": "Hg", "heat_of_solution_from_its_element_eV": -1.0, "chemical_potential_of_the_replaced_atom_for_that_heat_from_its_element_eV": -0.4, "heat_of_solution_at_saturation_eV": 1.62, "change_of_volume_Å3_per_solute_atom": -11.4, "solute_moment_μB": 3.2}, "structure": {"cell": {"a": 5.895}, "sites": [["Hg", "4a", 0, 0, 0], ["S", "4c", 0.25, 0.25, 0.25]], "relaxed_in": "r²SCAN+rVV10", "starting_structure": "a measured one from the Crystallography Open Database"}, "ground_state": {"method": "r²SCAN+rVV10", "program": "dft", "energy_above_hull_meV_per_atom": 42, "magnetic_order": "none"}, "notes_on_the_results": {"notes": ["Its heat of solution on Hg is −1.00 eV, counted from antiferromagnetic bcc Cr (space group Im-3m), so dissolving it gives off heat. That is for the growth of the host that favours the solute most, with a chemical potential, counted from the element at 0 K, of −0.40 eV for Hg, in equilibrium with elemental S. The heat would be 1.66 eV on S, in the growth that favours each. So those differences needn't be site preferences. The Cr prefers the site of Hg to that of S by 3.05 eV where the host is grown poorest in Hg, and the site of Hg to that of S by 2.26 eV where it is poorest in S. At saturation the heat on Hg is 1.62 eV, with chemical potentials, counted from the elements at 0 K, of −2.22 eV for Cr and 0.00 eV for Hg, in equilibrium with elemental Hg and solid HgCr₂S₄ from the Materials Project. The higher the heat at saturation, the less dissolves. r²SCAN puts the magnetic metal Cr too low in energy beside many of its compounds, so a heat that is counted from it may be some tenths of an eV too high, above all where the solute loses its moment.", "With the Cr on Hg, relaxing moves the nearest atoms: 4 S by 0.17 Å inwards on average. The Cr ends 0.05 Å off the site, and as nearest neighbours has 4 S at 2.38 Å. By the cell's stress and the host's bulk modulus, each atom of Cr would shrink the crystal by 11.4 Å³, or 44% of a mean atom's volume. For the fixed cell's strain, 0.01 eV has been taken off its energy there. The Cr has a moment of 3.17 μB. A real solute's may fluctuate or be screened, which this calculation can't show, and its size and heat depend on it. The cell has a net moment of 3.83 μB, along the solute's.", "With the Cr on S, a check fails. Of the 25 atoms over 5.9 Å away, it moves 1 by more than the 0.5 Å that is allowed. The largest such move is Hg's 1.03 Å, so the supercell may be too small for it, or the crystal unstable. That bears only on a much dearer site's figure.", "No site between the atoms was calculated. Each cell was relaxed again after the Cr had been pushed 0.3 Å off its place, so that no symmetry could hold it. That lowered the cell's energy by 0.05 eV for the lone Cr on Hg and 1.83 eV for the lone Cr on S, and the results above are for those forms. A lower form may still have been missed. Zero-point motion and the entropy of vibrations are left out.", "Only the neutral solute was calculated. The host's bands only touch or overlap slightly, so the real crystal may have a gap, and a charged solute may then cost less.", "The remaining notes are on the crystal's structure and ground state.", "The crystal lies 42 meV per atom above another structure of this formula, a measured one (COD 9012082) in space group P3_221.", "The ground state's bands, in r²SCAN+rVV10, touch or overlap only slightly, and that functional can close a real gap."]}, "run_times": {"this_property": ["Choice of a supercell: 2 s on 16 vCPUs (AMD EPYC).", "r²SCAN+rVV10 single point (2 atoms, 15×15×15 k-mesh): 8 s on 4 vCPUs (AMD EPYC).", "r²SCAN+rVV10 single point, 2 runs (2 atoms, 15×15×15 k-mesh): 6 s each on 4 vCPUs (AMD EPYC).", "r²SCAN+rVV10 single point, 8 runs (54 atoms, spin-polarised): from 24 s (16 k-points) to 9.9 min (5×5×5 k-mesh) on 16 vCPUs (AMD EPYC), summing to 26 min.", "r²SCAN+rVV10 relaxation in a fixed cell, 10 runs (54 atoms, 16 k-points): from 17 s (4 steps) to 11 min (spin-polarised, 25 steps) on 16 vCPUs (AMD EPYC), summing to 20 min.", "Together these used 12 vCPU-hours.", "Its runs, timed or not, include those on the perfect crystal, but not any shared ones behind its elements' energies and its competing phases."]}}